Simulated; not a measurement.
{"subject": "Segregation of Sb in place of Si to the coincidence interface of C54 TiSi2(001) with Ta-terminated WC-type TaN(0001)", "series": ["Guests in place of Si at the coincidence interface of C54 TiSi2(001) with Ta-terminated WC-type TaN(0001), in which the guest changes", "Sb in place of Si at the interfaces of TiSi2 (C54), in which the other material or the faces that meet changes"], "method": "Plane-wave PAW r²SCAN, at a cutoff of 510 eV, with no spin–orbit coupling, zero-point energy or entropy. The periodic cell has 259 sites and one guest for every 1.38 nm² of the interface, 12.6 Å from its images. Its size is fixed, and its second interface, whose atoms are held, is 13.0 Å away across the TiSi2. The learned potential PET-MAD proposed forms at the interface from 112 starts. r²SCAN relaxed 10 of those forms, mostly the likeliest to be lowest. The perfect crystal, in a cell of 96 sites, was searched likewise. Throughout, the perfect crystal included, the guest replaces one Si atom. It may prefer another sort of site, which isn't compared here. A guest beside a vacancy wasn't tried, and a large one may lie lower there. Nor was it tried on the sites of the TaN or inside that, where it may lie lower. Relaxations ran to 0.015 eV/Å, looser than the program's default, on 4 k-points with a Gaussian smearing of 0.25 eV. Each energy is a single point on 19 k-points, at a smearing of 0.15 eV, with a search for lower electronic states, extrapolated to no smearing. In those the program solves a few k-points and interpolates to the rest, which isn't its default, and the search's trials take a coarser mesh. The other cells' meshes are about as dense. The other methods are such single points on r²SCAN's lowest structures, scaled to their own volume of TiSi2: PBEsol (480 eV, lengths × 0.996) and RPBE (480 eV, lengths × 1.0114). Neighbours are an element's atoms up to 1.25 times as far as its nearest. A segregation energy is a form's energy less that of the guest's lowest form in the perfect crystal, so a negative one means that the interface binds it. Whether the guest would dissolve or precipitate isn't tested.", "known_errors": "In our tests on 6 cases at interfaces, twice the area moved the lowest segregation energy by 0.04 eV on average (8% of the mean size, and at most 0.11 eV), and the change in the work of separation by 0.07 eV on average (8% of the mean size, and at most 0.18 eV). Harder searches on other potentials found a form over 0.05 eV lower, in the bulk or at the interface, in none of 20 random cases, and on the faces in 4 of 20. None of those tests had a compound wire or SiO2. ", "lab_check": "Too few measurements could be compared to pass or fail our segregation energies at interfaces. Against the only one, a loosely measured enthalpy at Al's interface with Al₂O₃, r²SCAN bound the guest too weakly, by 57% of the measured size.", "clean_interface": {"method": "r²SCAN", "surface_cells_of_wire_and_partner": [7, 19], "angle_between_their_shortest_lattice_vectors_deg": 4.2, "wire_strain_percent": 0, "partner_principal_strains_percent": [-1.2, -1.8], "wire_thickness_A": 13.0, "partner_thickness_A": 11.1, "wire_atoms_in_a_full_layer": 21, "wire_atoms_added_at_the_interface": 0, "wires_outer_layers": [{"atoms": 21, "spacing_from_the_partners_first_layer_A": 2.35}], "pairs_across_the_interface": {"Si-N": {"shortest_A": 3.7}, "Si-Ta": {"shortest_A": 2.55, "within_3.37_A": {"pairs_per_nm2": 26.2, "mean_A": 2.8}}, "Ti-N": {"shortest_A": 3.95}, "Ti-Ta": {"shortest_A": 2.62, "within_3.96_A": {"pairs_per_nm2": 21.8, "mean_A": 3.23}}}, "work_of_separation_J_m2": 4.22, "work_of_parting_one_layer_within_the_wire_J_m2": 2.88, "found_by": "learned potentials' searches over translations and the number of the wire's formula units, with the lowest forms relaxed in r²SCAN. The orientation and termination were chosen, and the interface was kept sharp."}, "doubts": ["Some of these results are doubtful; see the notes after them."], "in_the_perfect_crystal": [{"form": "in place of Si", "r²SCAN": {"site_without_the_guest": {"neighbours": "5 Si at a mean 2.66 Å and 5 Ti at a mean 2.67 Å", "Voronoi_volume_A3": 13.9}, "guest_to_neighbours_A": {"Ti": [2.62, 2.62, 2.77, 2.77, 2.83], "Si": [2.68, 2.68, 2.79, 2.89, 2.9, 3.21, 3.21, 3.21, 3.21]}, "guest_Voronoi_volume_A3": 15.3, "largest_move_of_the_host_A": 0.17, "guest_Bader_charge_e": -0.59}}], "at_the_interface": [{"form": "in place of Si, 3.3 Å from the plane", "such_places_per_nm2": 0.73, "r²SCAN": {"site_without_the_guest": {"neighbours": "5 Ti at a mean 2.66 Å and 9 Si at a mean 2.93 Å", "Voronoi_volume_A3": 14.4}, "guest_to_neighbours_A": {"Ti": [2.64, 2.68, 2.74, 2.79, 2.8], "Si": [2.78, 2.8, 2.86, 2.93, 2.98, 3.1, 3.23, 3.29, 3.31]}, "guest_Voronoi_volume_A3": 16.1, "largest_move_of_the_host_A": 0.36, "guest_Bader_charge_e": -0.65, "segregation_energy_eV": -0.38}}, {"form": "in place of Si, 3.3 Å from the plane", "such_places_per_nm2": 0.73, "r²SCAN": {"site_without_the_guest": {"neighbours": "5 Ti at a mean 2.66 Å and 7 Si at a mean 2.84 Å", "Voronoi_volume_A3": 14.3}, "guest_to_neighbours_A": {"Ti": [2.63, 2.67, 2.74, 2.8, 2.81], "Si": [2.78, 2.81, 2.87, 2.9, 2.99, 3.11, 3.27, 3.28, 3.33]}, "guest_Voronoi_volume_A3": 16.1, "largest_move_of_the_host_A": 0.45, "guest_Bader_charge_e": -0.65, "segregation_energy_eV": -0.32}}, {"form": "in place of Si, 1.1 Å from the plane", "such_places_per_nm2": 0.73, "r²SCAN": {"site_without_the_guest": {"neighbours": "5 Si at a mean 2.78 Å, 3 Ta at a mean 2.82 Å and 4 Ti at a mean 2.77 Å", "Voronoi_volume_A3": 15.0}, "guest_to_neighbours_A": {"Ta": [2.71, 2.89, 3.03], "Si": [2.74, 2.84, 2.96, 2.97, 3.13], "Ti": [2.76, 2.76, 2.87, 2.92]}, "guest_Voronoi_volume_A3": 16.8, "largest_move_of_the_host_A": 0.44, "guest_Bader_charge_e": -0.7, "segregation_energy_eV": -0.28}}, {"form": "in place of Si, 3.3 Å from the plane", "such_places_per_nm2": 0.73, "r²SCAN": {"site_without_the_guest": {"neighbours": "5 Si at a mean 2.67 Å and 5 Ti at a mean 2.67 Å", "Voronoi_volume_A3": 14.1}, "guest_to_neighbours_A": {"Ti": [2.63, 2.7, 2.74, 2.81, 2.83], "Si": [2.74, 2.78, 2.88, 2.88, 2.96, 3.26, 3.27, 3.3, 3.33]}, "guest_Voronoi_volume_A3": 16.1, "largest_move_of_the_host_A": 0.53, "guest_Bader_charge_e": -0.65, "segregation_energy_eV": -0.26}}, {"form": "in place of Si, 1.1 Å from the plane (the roomiest site)", "such_places_per_nm2": 0.73, "r²SCAN": {"site_without_the_guest": {"neighbours": "3 Si at a mean 2.73 Å, 4 Ti at a mean 2.75 Å and 3 Ta at a mean 2.81 Å", "Voronoi_volume_A3": 15.4}, "guest_to_neighbours_A": {"Ta": [2.66, 3.01, 3.12], "Ti": [2.67, 2.73, 2.86, 2.91], "Si": [2.69, 2.92, 3.05, 3.1, 3.2, 3.29]}, "guest_Voronoi_volume_A3": 16.9, "largest_move_of_the_host_A": 0.21, "guest_Bader_charge_e": -0.69, "segregation_energy_eV": -0.23}}, {"form": "in place of Si, 1.0 Å from the plane", "such_places_per_nm2": 0.73, "r²SCAN": {"site_without_the_guest": {"neighbours": "4 Si at a mean 2.73 Å, 4 Ti at a mean 2.76 Å and 3 Ta at a mean 2.81 Å", "Voronoi_volume_A3": 15.2}, "guest_to_neighbours_A": {"Ti": [2.67, 2.81, 2.86, 2.91], "Ta": [2.73, 2.84, 3.04], "Si": [2.79, 2.85, 2.9, 3.12, 3.24, 3.48]}, "guest_Voronoi_volume_A3": 17.0, "largest_move_of_the_host_A": 0.36, "guest_Bader_charge_e": -0.78, "segregation_energy_eV": -0.2}}, {"form": "in place of Si, 3.4 Å from the plane (the tightest site)", "such_places_per_nm2": 0.73, "r²SCAN": {"site_without_the_guest": {"neighbours": "5 Si at a mean 2.59 Å and 5 Ti at a mean 2.68 Å", "Voronoi_volume_A3": 13.6}, "guest_to_neighbours_A": {"Si": [2.62, 2.68, 2.78, 2.86, 2.87, 3.2, 3.23, 3.27], "Ti": [2.63, 2.64, 2.79, 2.79, 2.84]}, "guest_Voronoi_volume_A3": 15.4, "largest_move_of_the_host_A": 0.4, "guest_Bader_charge_e": -0.63, "segregation_energy_eV": 0.27}}], "lowest_form": {"segregation_energy_eV": {"r²SCAN": -0.38, "PBEsol": -0.36, "RPBE": -0.39}, "agreement": "The methods agree on the sign. In r²SCAN, PBEsol and RPBE the interface binds the guest. They span 0.03 eV, or 8% of the largest."}, "cohesion": {"method": "The cell is parted between its two materials by 13 Å of vacuum, with a dipole correction, and relaxed. The change in the work of separation is the guest's energy on the faces less that in its lowest form at the interface (Rice and Wang's measure), so a positive one strengthens it and a negative one embrittles it. This is ideal brittle parting, with no plasticity, and it matters only as far as the guest gathers there. r²SCAN relaxed 8 of the potential's forms on the faces. The two materials stay joined at the cell's second interface.", "lab_check": "This sort missed its lab check, of the sign of a guest's effect on adhesion. With the guest in the lowest form that counted on either face, r²SCAN (in some cases r²SCAN+rVV10) had the right sign in 12 of 13 cases where it lowers a measured adhesion, and in 6 of 11 where it raises one (3 of 11 before we found values on oxides' faces unsound, and stopped counting them). With the guest kept on the wire's face those were 9 of 13 and 9 of 11. Most of the measurements are loose, and a bare face can be far more reactive than a real one.", "doubts": ["Some of these results are doubtful; see the notes after them."], "with_the_guest_on_the_face_of_the_wire": {"form": "in place of Si, 0.8 Å beyond the outermost plane of the face of TiSi2", "r²SCAN": {"site_without_the_guest": {"neighbours": "4 Ti at a mean 2.69 Å and 4 Si at a mean 2.69 Å"}, "guest_off_that_site_A": 0.87, "guest_to_neighbours_A": {"Si": [2.75, 3.0], "Ti": [2.77, 2.9, 3.0, 3.15]}, "largest_move_of_the_host_A": 0.46, "guest_Bader_charge_e": -0.7, "change_in_work_function_eV": 0.2, "segregation_energy_eV": -1.66}, "change_in_work_of_separation_eV_per_guest": {"r²SCAN": -1.27, "PBEsol": -1.01, "RPBE": -1.2}, "at_this_coverage": {"r²SCAN": {"J_m2": -0.15, "percent_of_the_clean_work": -3.5}}, "agreement": "The methods agree on the sign. In r²SCAN, PBEsol and RPBE it lowers the work of this parting, which may not be the easiest. They span 0.26 eV, or 20% of the largest."}, "with_the_guest_on_the_face_of_the_other_material": "No form there counted, so there's no value, though that parting may be the easier one.", "notes_on_the_results": {"doubts": ["In r²SCAN, on the faces, the cell without the guest is magnetic, which may be an artefact.", "The clean TiSi2 parts more easily within itself, so this isn't where the joint would break, and its own atoms may also gain by staying on the other face."]}}, "structure": {"about": "The lowest form at the interface, relaxed in r²SCAN, in Å, from the guest outwards. The interface is normal to z.", "cell": [[11.873, 4.132, 0.0], [2.315, 12.397, 0.0], [0.434, 0.321, 24.169]], "atoms": "Sb 0.00 0.00 0.00; Ti -1.48 0.87 2.01; Ti -0.05 -1.37 -2.31; Ti 2.39 -1.34 -0.18; Si -0.12 1.44 -2.38; Ti -2.44 -1.36 -0.01; Ti -0.06 2.79 -0.20; Si 2.38 1.48 -0.05; Si -0.03 -2.85 -0.14; Si 1.70 -0.74 2.27; Si -2.59 1.46 -0.17; Si 0.94 1.98 2.20; Si -0.91 -2.20 2.19; Si -2.40 0.04 -2.25; Si 2.39 0.09 -2.29; Ti 1.34 -3.33 1.94; Si -1.37 3.47 1.73; Ti 3.71 0.73 1.95; Ti 2.30 2.79 -2.24; Si 2.32 -2.74 -2.30; Si -2.46 -2.72 -2.23; Si -3.67 -0.56 2.15; Ti -2.45 2.78 -2.33; Ta -0.27 0.86 4.41; Si 3.74 -2.02 1.71; Ti 1.15 0.73 -4.44; Si -1.28 -0.64 -4.45; Si -2.33 -4.09 -0.10; Si 0.01 -4.11 -2.30; Si 2.42 -4.09 -0.20; Si -0.04 4.20 -2.29; Si -4.78 0.07 -0.09; Si 2.30 4.22 -0.11; Si 4.81 0.02 -0.16; Ta 0.88 -1.81 4.41; Si -2.47 4.20 -0.23; Si -3.76 2.26 2.20; Si 1.19 -2.01 -4.40; Ta -2.01 -1.53 4.40; Si -1.22 2.11 -4.48; Ti -3.44 -3.20 2.00; Ta 2.56 0.61 4.42; Ti 0.91 4.75 1.95; Si 3.16 3.62 2.20; Si 4.66 1.43 -2.22; Ti 4.73 -1.33 -2.30; Ti 4.69 2.81 -0.01; Ti -4.81 -1.34 -2.24; Ti -0.03 -5.48 -0.17; Si -1.26 -4.98 2.02; Si 4.78 -2.78 -0.25; Si -0.15 5.53 -0.18; Ta -3.20 1.04 4.39; Si -4.82 -2.75 -0.07; Si -4.87 1.38 -2.28; Ti -4.86 2.78 -0.10; Ta 1.37 3.25 4.41; Si 3.50 -0.67 -4.39; Ti -1.22 -3.37 -4.39; Si 1.09 3.43 -4.39; Ta -1.56 3.46 4.28; Ti -3.62 0.72 -4.43; N -0.45 -0.83 5.87; Si -3.56 -1.99 -4.39; Si 3.56 2.16 -4.36; Ta -0.68 -4.11 4.36; Ta 3.82 -1.98 4.27; N 1.20 1.59 5.89; N -1.67 1.79 5.83; Ti -2.40 -5.45 -2.27; Si 2.27 5.52 -2.28; N 2.44 -1.06 5.83; Si 1.14 -4.80 -4.40; Ti 3.53 -3.43 -4.41; Ta 2.19 -4.43 4.40; Si -5.90 -2.12 2.14; Si -4.73 -4.06 -2.23; Ta -4.80 -1.33 4.39; Ti -1.28 4.86 -4.38; Si 4.72 4.17 -2.24; Si 1.15 -0.69 -6.56; Si -3.69 3.45 -4.45; N -3.32 -0.60 5.89; Ti -1.21 0.73 -6.67; Ta 4.27 2.99 4.41; N 0.84 -3.45 5.87; Si -1.14 -2.01 -6.56; Ta -3.55 -4.00 4.50; N -2.04 -3.22 5.87; Ta 5.47 0.44 4.38; Si 1.18 2.11 -6.60; N -0.05 4.18 5.83; Si 4.59 5.54 -0.11; Ti -4.75 -5.47 -0.09; N 4.07 1.33 5.87; Ta -4.45 3.68 4.44; Ta -0.30 0.84 7.30; Si -3.63 -6.06 2.21; Ti 3.51 0.76 -6.47; Si -3.63 -4.76 -4.36; Ti 1.16 -3.40 -6.50; Ti 3.49 4.86 -4.41; Si -1.33 3.51 -6.52; Si -3.64 -0.67 -6.58; Si 3.50 6.40 2.01; Ta 0.95 -1.77 7.30; N 2.86 3.94 5.88; Ti 5.73 4.65 1.99; Si -1.19 -6.15 -4.38; Ta 2.97 5.56 4.37; Si 3.59 -2.01 -6.49; N -4.54 2.01 5.90; Ta -1.92 -1.55 7.30; Ta 2.57 0.62 7.31; Si -3.59 2.13 -6.58; N 3.71 -3.64 5.84; N -2.94 4.39 5.85; Si -5.87 -4.89 2.17; N 5.32 -1.26 5.84; Ta -3.18 1.07 7.31; Ta 1.32 3.23 7.31; Si 5.84 3.49 -4.41; Ti -5.97 -3.39 -4.35; Si -1.27 -4.79 -6.47; Ti 1.12 4.83 -6.48; Ta -2.23 -6.52 4.40; Ti -3.57 -3.39 -6.56; Ta -1.56 3.45 7.28; Si 3.46 3.49 -6.58; N -4.92 -3.00 5.89; N -0.75 -5.82 5.85; Ta -0.65 -4.17 7.30; Ta 3.84 -1.99 7.28; Ti 4.67 6.89 -2.29; Si -4.80 -6.83 -2.28; N -0.42 -0.83 8.75; Ta 2.23 -4.38 7.31; Si 0.29 -0.01 -8.82; Ta -4.80 -1.34 7.32; N -3.64 -5.64 5.90; Ta 4.20 3.01 7.32; N 1.20 1.57 8.76; Si -5.90 -2.04 -6.48; Ti -2.28 -1.13 -8.65; N 5.71 3.75 5.90; Ta -3.53 -3.95 7.32; Ti 2.50 -1.25 -8.62; Ti -0.20 2.85 -8.61; N -1.68 1.79 8.75; Ta 5.45 0.40 7.31; N 2.46 -1.05 8.75; Ta 5.83 5.45 4.50; Si -0.06 -2.91 -8.69; Si -2.47 1.52 -8.81; Ta -5.16 -6.33 4.44; Ta -4.44 3.67 7.30; Si 2.58 1.49 -8.81; Ta 0.05 5.84 7.31; N -3.30 -0.61 8.76; N 0.85 -3.44 8.75; N -2.03 -3.23 8.76; Si -3.60 -6.12 -6.45; Si -5.94 -6.18 -4.39; Si 5.91 6.23 -4.44; Ta 2.93 5.62 7.31; Si 4.82 0.10 -8.39; N -0.06 4.18 8.75; Si 3.47 6.28 -6.55; N 4.42 6.35 5.90; N 4.07 1.34 8.77; Si 5.88 7.51 2.20; Ti -5.94 -7.53 1.96; Si 2.38 -3.91 -8.67; Si 2.15 4.05 -8.82; Si -4.74 -0.05 -8.79; Si -5.94 -4.80 -6.44; Si -2.45 -3.94 -8.87; N 2.82 3.96 8.76; Si -0.19 5.50 -8.39; N -4.56 2.00 8.75; Ti 5.84 4.86 -6.65; Si -2.50 4.32 -8.84; N 3.72 -3.65 8.74; N -2.94 4.39 8.74; Ta -0.30 0.84 10.20; Ti 4.85 2.79 -8.59; Ti -0.23 -5.58 -8.60; Ti -4.94 2.60 -8.66; N 5.34 -1.26 8.75; Si -4.73 -2.83 -8.81; Ta 0.96 -1.77 10.21; Si 4.76 -2.84 -8.87; Ta -1.92 -1.56 10.19; N -4.92 -3.01 8.77; Ta 2.57 0.62 10.21; N -0.76 -5.83 8.76; Ta -3.18 1.06 10.20; Ta 1.31 3.24 10.21; Ta 5.81 5.41 7.33; Ta -1.56 3.46 10.19; Ta -5.15 -6.34 7.31; N -3.64 -5.62 8.76; Ta -0.65 -4.17 10.21; Ta 3.84 -1.98 10.20; N 5.69 3.73 8.77; Ta -0.83 0.54 -11.07; Si -7.11 -8.27 -2.32; Ta 0.51 -2.03 -11.02; Ta 2.07 0.27 -11.05; Ti -4.77 -5.46 -8.62; Ta 2.23 -4.38 10.21; Ta -4.80 -1.34 10.22; Si 4.35 5.71 -8.85; Ta 4.19 3.01 10.22; Ta 0.91 2.93 -11.07; Ta -3.53 -3.95 10.21; Ta -2.37 -1.93 -11.15; Si 5.78 7.60 -6.57; Ta 5.45 0.40 10.23; Ta -3.62 0.74 -11.04; Ta -2.02 3.10 -11.05; Ti -5.98 -7.54 -6.58; N -0.43 -0.82 11.64; N 4.43 6.35 8.76; Ta -4.44 3.67 10.18; Ta 0.06 5.84 10.23; Ta 3.37 -2.35 -11.06; N 1.17 1.56 11.64; N -1.70 1.79 11.62; N 2.46 -1.05 11.64; Ta -1.04 -4.45 -11.05; Ta 3.73 2.67 -11.06; Ta 2.94 5.62 10.21; Ta 5.02 0.08 -10.93; N -3.30 -0.61 11.63; Ta 1.83 -4.76 -11.02; N 0.86 -3.43 11.66; N -2.03 -3.25 11.61; Ta -0.38 5.52 -10.94; Ta -5.22 -1.63 -11.02; N -0.06 4.18 11.67; N 4.06 1.33 11.68; Ta -3.98 -4.27 -11.09; Ta 2.55 5.32 -11.06; N 2.82 3.97 11.63; N -4.55 2.01 11.61; Ta -4.87 3.39 -11.17; N 3.71 -3.66 11.61; N -2.92 4.40 11.60; N 5.33 -1.26 11.66; Ta 5.82 5.40 10.21; N -4.93 -3.00 11.67; Ta -5.15 -6.33 10.20; N -0.76 -5.83 11.69; Ta 5.46 5.06 -11.06; N -3.64 -5.62 11.66; N 5.69 3.72 11.65; N 4.47 6.33 11.64; Ta -5.58 -6.65 -11.09"}, "notes_on_the_results": {"doubts": ["In r²SCAN, at the interface, the cell without the guest is magnetic, which may be an artefact."]}, "run_times": ["relaxations with the learned potential PET-MAD, which propose the guest's sites, 3 runs (96 to 259 atoms): 73 to 1,242 s each on 16 vCPUs (AMD EPYC).", "r²SCAN relaxation, 2 runs (96 atoms): 71 to 88 s each on 8 vCPUs (AMD EPYC).", "r²SCAN single point, with a search for lower electronic states, in the DFT code, 2 runs (96 atoms): 318 to 547 s each on 8 vCPUs (AMD EPYC, Intel Xeon).", "PBEsol stresses of the perfect crystal, for its lattice, in the DFT code (6 atoms): 76 s on 16 vCPUs (AMD EPYC).", "PBEsol single point, with a search for lower electronic states, in the DFT code, 2 runs (96 atoms): 182 to 255 s each on 8 vCPUs (AMD EPYC).", "RPBE stresses of the perfect crystal, for its lattice, in the DFT code (6 atoms): 59 s on 16 vCPUs (AMD EPYC).", "RPBE single point, with a search for lower electronic states, in the DFT code, 2 runs (96 atoms): 148 to 242 s each on 8 vCPUs (AMD EPYC).", "r²SCAN relaxation, 2 runs (259 atoms): 25 to 37 s each on one H200.", "r²SCAN relaxation, 10 runs (259 atoms): 602 to 1,673 s each on 16 vCPUs (AMD EPYC, Intel Xeon).", "r²SCAN relaxation, 15 runs (259 atoms): 24 to 76 s each on one H100.", "r²SCAN single point, with a search for lower electronic states, in the DFT code, 2 runs (259 atoms): 188 to 469 s each on one H200.", "r²SCAN single point, with a search for lower electronic states, in the DFT code, 10 runs (259 atoms): 170 to 577 s each on one H100.", "PBEsol single point, with a search for lower electronic states, in the DFT code, 3 runs (259 atoms): 76 to 110 s each on one H100.", "PBEsol single point, with a search for lower electronic states, in the DFT code, 2 runs (259 atoms): 68 to 94 s each on one H200.", "RPBE single point, with a search for lower electronic states, in the DFT code, 3 runs (259 atoms): 92 to 159 s each on one H100.", "RPBE single point, with a search for lower electronic states, in the DFT code, 2 runs (259 atoms): 87 to 153 s each on one H200."]}